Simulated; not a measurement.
{"formula": "GdAl0.125Ga0.875O3", "space_group": "Pnma", "property": "random alloy", "of": {"alloy": "GdAl1-xGaxO3", "x": 0.875}, "method": {"name": "r²SCAN on a special quasirandom cell of 80 atoms, at 0 K and without the entropy of mixing; the gap is HSE06's without spin–orbit coupling, from that cell's highest filled level to its lowest empty one", "program": "The DFT code, and icet 4.0 for the arrangement"}, "notes": ["The gap is that of one small arrangement, whose outermost levels may lie on a few atoms, so it can differ in a larger cell.", "In our tests two codes' mixing energies differed by up to 1.3 meV per atom, which here would be 0.06 eV in the interaction parameter.", "r²SCAN can choose the wrong magnetic order for an end member, or give one to a crystal that really has none.", "The cell holds only 2 Al atoms, so it is a rough stand-in for a random alloy.", "The distances are means over each shared site's 6 nearest atoms.", "Our list of phases has no other structure of this formula, so none was compared."], "values": {"band_gap_eV": 5.91, "mixing_energy_meV_per_atom": 2.7, "interaction_parameter_eV_per_shared_site": 0.123, "formation_energy_eV_per_atom": -3.016, "net_spin_moment_μB_per_atom": 0.0, "mean_sizes_of_spin_moments_in_atomic_spheres_μB": {"Gd": 6.86}, "density_g_per_cm3": 8.05, "volume_Å3_per_atom": 11.12, "volume_above_vegards_law_percent": 0.1, "mean_nearest_neighbour_distances_Å": {"Al–O": 1.93, "Ga–O": 1.99}}, "structure": {"cell": {"a": 5.511, "b": 7.594, "c": 5.314}, "sites": [["Gd", "4c", 0.0583, 0.25, 0.4854], [{"Al": 0.125, "Ga": 0.875}, "4a", 0, 0, 0], ["O", "4c", 0.4731, 0.25, 0.5938], ["O", "8d", 0.2023, 0.5491, 0.7018]], "relaxed_in": "r²SCAN", "starting_structure": "one between the relaxed GdAlO3 and GdGaO3, both begun in the structure of GdAlO3, which is a measured one from the Crystallography Open Database"}, "ground_state": {"method": "r²SCAN", "program": "dft", "energy_above_hull_meV_per_atom": 24}, "notes_on_the_results": {"notes": ["Among measured and predicted phases the hull is of Gd3Ga5O12 (Ia-3d), Gd3GaO6 (Cmc2_1) and GdAlO3 (Pnma), and lies 21 meV per atom below the end members in this structure, from which the mixing energy is taken.", "The cell's spins were started in the antiferromagnetic order that was found for GdGaO3. No other start was tried, so a lower state may exist, and a real alloy's spins may be disordered. The mixing energy is taken from each end member's own lowest state, which for GdAlO3 is antiferromagnetic.", "The structure is the supercell's average, in GdAlO3's symmetry, and the atoms lie up to 0.07 Å from its sites. A learned potential took the relaxation's first steps, and DFT finished it.", "The formation energy is relative to ferromagnetic hcp Gd, α-Ga, fcc Al and O₂ molecules."], "on_the_method": {"known_error": "In our tests on crystals other than halides to which it gave 4 to 6 eV, HSE06 missed 14 measured band gaps by 0.4 eV on average, nearly always too narrow, and 28 edges of absorption by as much, either way."}}, "run_times": {"this_property": ["r²SCAN single point, 23 runs (20 atoms, spin-polarised): from 13 s (54 k-points, light settings) to 69 s (200 k-points) on 4 vCPUs, summing to 8.6 min.", "r²SCAN single point, 22 runs (spin-polarised): from 7 s (40 atoms, 3×3×3 k-mesh, light settings) to 5.0 min (80 atoms, 48 k-points) on 16 vCPUs (AMD EPYC), summing to 10 min.", "r²SCAN relaxation, 4 runs (spin-polarised): from 8 s (20 atoms, 54 k-points, 6 steps) to 4.4 min (80 atoms, 3×3×3 k-mesh, 5 steps) on 16 vCPUs (AMD EPYC), summing to 5.1 min.", "r²SCAN single point with band energies, 5 runs (spin-polarised): from 32 s (20 atoms, 200 k-points, bands at 81 k-points) to 7.4 min (80 atoms, 48 k-points, bands at 36 k-points) on 16 vCPUs (AMD EPYC), summing to 15 min.", "r²SCAN single point with band energies, 2 runs (20 atoms, 200 k-points, spin-polarised): 1.7 min (bands at 22 k-points) and 2.5 min (bands at 18 k-points) on 4 vCPUs (Intel Xeon Platinum 8488C).", "The learned potential PET-OMat, first guess at the structure, which DFT may not use (20 atoms): 8 s on 4 vCPUs (Intel Xeon).", "The learned potential PET-OMat, relaxations of the shaken end members, with the choice of their supercell (80 atoms): 21 s on 4 vCPUs (Intel Xeon).", "icet and the learned potential PET-OMat, search for a special quasirandom structure, and its relaxation to start DFT from (80 atoms): 21 s on 4 vCPUs (Intel Xeon).", "HSE06 single point with band energies (80 atoms, 8 k-points, bands at 1 k-point, spin-polarised): 5.4 min on 32 vCPUs (AMD EPYC).", "Together these used 12 vCPU-hours.", "Its runs, timed or not, include those on its pure end members."]}}